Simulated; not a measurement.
{"formula": "K2PbCdCl6", "space_group": "P4mm", "property": "spin–orbit splittings at the band edges", "method": {"name": "r²SCAN with spin–orbit coupling", "program": "dft", "known_error": "In our tests on 11 semiconductors with no atom heavier than tellurium, r²SCAN's split-off energies were typically 5% under the measured ones (in Carrier and Wei, arXiv:cond-mat/0403409), while its gaps are usually too narrow, and its spin splittings have had only one test against measurement (Sakano et al., arXiv:1205.3005)."}, "notes": ["The bands, and so the gap, were made self-consistent with spin–orbit coupling, with no atom moved.", "Coordinates of k are in the reciprocal axes of the conventional cell.", "The remaining notes are on the crystal's structure and ground state.", "Without spin–orbit coupling, the gap in r²SCAN+rVV10 of a halide of Tl or Pb is typically about 10% too narrow.", "With spin–orbit coupling a gap in r²SCAN+rVV10 is usually too narrow, so it needn't be nearer the real one than the gap without."], "structure": {"cell": {"a": 7.513, "c": 5.637}, "sites": [["K", "2c", 0.5, 0, 0], ["Pb", "1a", 0, 0, 0.4109], ["Cd", "1b", 0.5, 0.5, 0.4219], ["Cl", "1a", 0, 0, 0.9057], ["Cl", "1b", 0.5, 0.5, 0.868], ["Cl", "4d", 0.2619, 0.2619, 0.3373]], "relaxed_in": "r²SCAN+rVV10", "starting_structure": "a calculated one from the Alexandria database"}, "values": {"r²SCAN_gap_without_the_coupling_eV": 2.89, "r²SCAN_gap_with_the_coupling_eV": 2.6, "valence_top_at": "A", "conduction_bottom_at": "near k = (0.17, 0, 0.5)", "valence_spin_splitting_meV": 0, "valence_spin_splitting_coefficient_α_eV_Å": 0.08, "conduction_spin_splitting_meV": 110, "conduction_spin_splitting_coefficient_α_eV_Å": 0.43}, "ground_state": {"method": "r²SCAN+rVV10", "program": "dft", "energy_above_hull_meV_per_atom": 103, "magnetic_order": "none"}, "notes_on_the_results": {"notes": ["Without the coupling, neither edge is a threefold level that lies clear of the other bands, so no split-off energy is given.", "Spins at the valence edge: the band's two branches lie within 1 meV of each other. Near A they part by 2αk, with a linear coefficient α of 0.08 eV Å across [0 0 1] and next to nothing along it. The spins circle round the point at right angles to k, in Rashba's pattern. Their component along any one axis makes up at most 50% of their squared length, with each direction of k weighted by its splitting squared. Rashba's pattern makes up 100% of the spins' squared length, with the same weights.", "Spins at the conduction edge: the band's two branches lie 109 meV apart. The edge lies 0.139 Å⁻¹ from Z, where time reversal makes them meet, and 24 meV lower than the band there. Near Z they part by 2αk, with a linear coefficient α of 0.43 eV Å across [0 0 1] and next to nothing along it. The spins circle round the point at right angles to k, in Rashba's pattern. Their component along any one axis makes up at most 50% of their squared length, with each direction of k weighted by its splitting squared. Rashba's pattern makes up 100% of the spins' squared length, with the same weights."]}, "run_times": {"this_property": ["r²SCAN single point, 2 runs (10 atoms): 6 s (36 k-points) and 10 s (175 k-points) on 4 vCPUs (AMD EPYC).", "r²SCAN single point with band energies, 3 runs (10 atoms, 36 k-points): from 8 s (bands at 7 k-points) to 13 s (bands at 26 k-points) on 4 vCPUs (AMD EPYC), summing to 33 s.", "r²SCAN+SOC single point with band energies (10 atoms, 36 k-points, with a search for the band edges over many further k-points): 63 s on 16 vCPUs (Intel Xeon).", "Together these used 20 vCPU-minutes."]}}